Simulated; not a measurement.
{"formula": "RhAs2O6", "space_group": "C2/m", "property": "effective masses", "method": {"name": "r²SCAN without spin–orbit coupling or phonons, as the bare bands' conductivity masses, averaged over each edge's carriers at 300 K", "program": "The DFT code and BoltzTraP2 26.3.1", "known_error": "We have no test on magnets or on bands as narrow as its holes', whose masses depend strongly on the functional, and whose real carriers often hop as small polarons."}, "notes": ["A carrier's mass is the harmonic mean over directions.", "The distance to the next band is the least at one k-point, among the states within 0.1 eV of the edge.", "The moments are held in their order, which a real crystal may have lost at 300 K. Another order, even of nearly the same energy, can halve or double a heavy mass.", "The remaining notes are on the crystal's structure and ground state.", "r²SCAN can choose the wrong magnetic order, or give one to a crystal that really has none."], "caution": "Some of these results are doubtful; see the notes after them.", "structure": {"cell": {"a": 4.927, "b": 8.241, "c": 4.582, "beta": 95.34}, "sites": [["Rh", "2a", 0, 0, 0], ["As", "4h", 0, 0.3344, 0.5], ["O", "4i", 0.3871, 0, 0.7195], ["O", "8j", 0.1679, 0.1838, 0.2774]], "relaxed_in": "r²SCAN", "starting_structure": "a calculated one from the Open Quantum Materials Database"}, "values": {"electron_mass_mₑ": 1.3, "electron_masses_by_direction_mₑ": {"at 18° from [101]": 0.63, "along b": 1.8, "at 14° from [10−1]": 14}, "electron_density_of_states_mass_mₑ": 2.7, "effective_density_of_conduction_states_at_300_K_per_cm3": 1.1e+20, "distance_to_the_next_conduction_band_of_its_spin_eV": 0.52, "hole_mass_mₑ": 4.2, "hole_masses_by_direction_mₑ": {"at 16° from the normal to the ab plane": 2.5, "along b": 4.4, "at 16° from a": 11}, "hole_density_of_states_mass_mₑ": 6.1, "effective_density_of_valence_states_at_300_K_per_cm3": 3.8e+20, "distance_to_the_next_valence_band_of_its_spin_eV": 0.32}, "ground_state": {"method": "r²SCAN", "program": "dft", "energy_above_hull_meV_per_atom": 62, "magnetic_order": "antiferromagnetic"}, "notes_on_the_results": {"notes": ["The gap of these bands, 0.82 eV, is well under HSE06's, 2.42, so their edges may be other states than the real ones, or have other shapes.", "The magnetic cell is twice as large as the crystal's primitive cell. That folds the bands, so the next band can be the same one, brought from another wavevector.", "The remaining notes are on the crystal's structure and ground state.", "The crystal's relaxation began in space group P-31m with 9 atoms in the primitive cell, and didn't keep that symmetry.", "Against the structure on which the magnetic orders were first compared, the lowest one's relaxation strains the crystal by up to 5.9% and shifts atoms by up to 0.10 Å.", "Without a U, the gap in r²SCAN of a compound with moments on an open d shell can be several times too narrow.", "The ground state leaves out spin–orbit coupling, which is strong on Rh, and can change or remove the moments, and with them the order and any gap."]}, "run_times": {"this_property": ["r²SCAN single point with band energies, 3 runs (18 atoms, 245 k-points, spin-polarised): from 78 s (bands at 1 k-point) to 4.3 min (bands at 97 k-points) on 4 vCPUs (Intel Xeon), summing to 7.2 min.", "r²SCAN single point with band energies, 3 runs (18 atoms, 245 k-points, spin-polarised): from 36 s to 75 s (both of those: bands at 320 k-points) on 16 vCPUs (Intel Xeon), summing to 2.5 min.", "BoltzTraP2, band interpolation and Boltzmann transport (18 atoms, 6 bands, 623 irreducible k-points): 13 s on 4 vCPUs (AMD EPYC).", "Together these used 70 vCPU-minutes."]}}